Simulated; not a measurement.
{"formula": "Ti3In3Al2", "space_group": "P-62m", "property": "Bader charges", "method": {"name": "r²SCAN, with Bader's analysis of the density", "program": "our DFT code", "known_error": "In our tests on over 100 crystals, our DFT code's and VASP's mean charges of an element differed by 0.01 e in the median, and by about 0.3 e at most, in perchlorates, where our DFT code's match a calculation with all the electrons."}, "notes": ["A Bader charge is not an oxidation state: in a salt it's usually smaller, and in an alloy it also counts how the atoms share the space.", "Our own script averages the atoms' charges, and gives any maximum of the density on a bond between two like atoms of a non-metal or metalloid to those atoms.", "Electrons between the atoms, as in an electride, count as an atom's unless the density has a maximum there.", "The remaining notes are on the crystal's structure and ground state.", "r²SCAN can give a metal moments that are too large, or that the real one lacks, and can choose the wrong order."], "structure": {"cell": {"a": 7.442, "c": 3.096}, "sites": [["Ti", "3f", 0.4015, 0, 0], ["In", "3g", 0.7577, 0, 0.5], ["Al", "2d", "1/3", "2/3", 0.5]], "relaxed_in": "r²SCAN", "starting_structure": "a calculated one from the Alexandria database"}, "values": {"mean_charges_e": {"Ti": 0.91, "In": -0.51, "Al": -0.59}, "mean_basin_volumes_Å3": {"Ti": 13.2, "In": 23.9, "Al": 18.7}}, "ground_state": {"method": "r²SCAN", "program": "our DFT code", "energy_above_hull_meV_per_atom": 79, "magnetic_order": "antiferromagnetic"}, "run_times": {"this_property": ["Our DFT code, r²SCAN single point with Bader charges (16 atoms, 512 k-points, spin-polarised): 2.1 min on 16 vCPUs (Intel Xeon)."]}}